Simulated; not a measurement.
{"formula": "YMg30VO32", "space_group": "P4/mmm", "property": "magnetic ground state among collinear orders", "method": {"name": "r²SCAN+U (U = 1 eV on V)", "program": "dft", "known_error": "On oxides and halides with a U in our tests, it told rightly whether a magnet has a net moment or is an antiferromagnet in 158 of 184, missed measured ordered moments by 0.3 μB on average, and gave an order to 10 of 11 that really have none. Its competing phases and elements may have used any of our builds. Put on one zero, their energies agreed within 0.13 meV per atom in nine of ten, but about one magnetic run in fifty ended in another state."}, "notes": ["The moments are spins alone, and a site's is that within a sphere whose radius is about 0.4 of its atom's shortest bond.", "The polarisation is averaged over about 0.1 eV.", "Moments that are too large can reverse the polarisation's sign, as they do in iron."], "caution": "Some of these results are doubtful; see the notes after them.", "structure": {"cell": {"a": 8.52, "c": 8.52}, "sites": [["Y", "1a", 0, 0, 0], ["Mg", "1b", 0, 0, 0.5], ["Mg", "1d", 0.5, 0.5, 0.5], ["Mg", "2e", 0, 0.5, 0.5], ["Mg", "2f", 0, 0.5, 0], ["Mg", "4j", 0.2562, 0.2562, 0], ["Mg", "4k", 0.2512, 0.2512, 0.5], ["Mg", "8s", 0.2566, 0, 0.2566], ["Mg", "8t", 0.2507, 0.5, 0.2516], ["V", "1c", 0.5, 0.5, 0], ["O", "2g", 0, 0, 0.2593], ["O", "2h", 0.5, 0.5, 0.2543], ["O", "4i", 0, 0.5, 0.2518], ["O", "4l", 0.259, 0, 0], ["O", "4m", 0.2512, 0, 0.5], ["O", "4n", 0.2468, 0.5, 0], ["O", "4o", 0.2498, 0.5, 0.5], ["O", "8r", 0.2498, 0.2498, 0.2495]], "relaxed_in": "r²SCAN+U (U = 1 eV on V)", "starting_structure": "a calculated one from the Materials Project"}, "values": {"magnetic_order": "ferromagnetic", "kind_of_order_is_decided_in_this_method": false, "net_moment_μB_per_formula_unit": 3.05, "magnetisation_T": 0.057, "site_moments_μB": {"V": 2.24}, "spin_polarisation_at_fermi_level_percent": 3, "list_of_orders": [{"order": "spins opposed in all of the V–V pairs at 8.52 Å", "energy_meV_per_magnetic_atom": -0.8}, {"order": "spins opposed in 1/3 of the V–V pairs at 8.52 Å", "energy_meV_per_magnetic_atom": -0.1}, {"order": "parallel spins", "energy_meV_per_magnetic_atom": 0}, {"order": "spins opposed in 2/3 of the V–V pairs at 8.52 Å", "energy_meV_per_magnetic_atom": 0.1}]}, "ground_state": {"method": "r²SCAN+U", "program": "dft", "energy_above_hull_meV_per_atom": 75}, "notes_on_the_results": {"notes": ["By their coarse meshes of k-points, the list's energies can be several meV off.", "The lowest calculated mixture of competing phases rests on the fitted energy of V, with which that metal's compounds are usually off by 0.1 eV for each of its atoms, and seldom by over 0.3. Alloys and other metal-rich compounds of V are left out in r²SCAN+U, and one of them might lower the mixture.", "The magnetic order is undecided, since the lowest states are too close to rank with confidence. One of them has opposed spins and no net moment, and the values are for another. The spins lie 8.5 Å or more apart and hardly couple, so they would be paramagnetic at all but the lowest temperatures.", "This is the lowest state found from seven collinear starts. The list's distances and energies, per V, are from rougher runs with fewer k-points, on the structure relaxed from parallel spins. With the full k-points, and relaxed only where that promised a gain, the best other state lies 0.1 meV per V higher. The list leaves out the state without moments, which lies at +2821.", "The electrons with a U may settle in several states, and this is the lowest that a search found in this cell.", "The ground state's Fermi level lies about 1.1 eV above a gap of about 2.4 eV, with 1 electron between them for every 64 atoms.", "The crystal comes out as a metal with its U, which suits insulators: a U favours moments, and an order of charges or orbitals that would open a gap can be missed."]}}